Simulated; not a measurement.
{"formula": "SrZn2As2", "space_group": "P-3m1", "property": "point defect", "of": {"defect": "C on As's site"}, "method": {"name": "r²SCAN supercell at one k-point, searched from several starting structures in PBEsol, corrected for its size, and set against HSE06's band edges", "program": "VASP 6.6.1, with our DFT code for the band edges and the permittivity, and pydefect 0.10.1 for the correction", "known_error": "Twenty-four acceptors' levels were 0.26 eV from measured ones on average, and mostly too deep; formation energies were 0.5 eV off for Schottky and Frenkel pairs, nearly all in halides, and a like calculation of neutral oxygen vacancies was 0.8 eV off."}, "notes": ["Charges from +1 to −1 were calculated, in a supercell of 50 atoms whose images lie 10.3 Å apart. There, at one mean-value k-point, away from Γ, VASP relaxed eight defect structures with PBEsol, and then, with r²SCAN, the best at each charge that the defect held. A relaxation stops, often at its first step in the second functional, once it is predicted to gain under 4 meV more in the first or 8 meV in the second, and that gain is counted. One that runs out of steps may have up to 50 meV left. The size correction (after Kumagai and Oba) uses a static permittivity of 17 to 20 by axis.", "Only the nearest neighbours are listed, so longer bonds may be left out."], "caution": "The crystal's structure or ground state is in some doubt; see the notes after the results.", "values": {"host_band_gap_eV": 1.14, "stable_charges": [0, -1], "transition_levels": [{"charges": "0/-1", "above_valence_band_eV": 0.01, "below_conduction_band_eV": 1.13, "kind": "shallow acceptor"}], "formation_energy_with_fermi_level_at_valence_band_top_eV": {"0": 2.97, "-1": 2.98}, "formation_energy_with_fermi_level_in_mid_gap_eV": 2.41, "growth_for_these_energies": {"favours_the_defect": "most", "chemical_potentials_from_elements_at_0_K_eV": {"C": 0.0, "As": -1.05}, "in_equilibrium_with": ["elemental C", "solid Sr₄Zn₅₁ from the Materials Project", "solid Sr₂ZnAs₂ (structure by analogy)"]}}, "structure": {"cell": {"a": 4.214, "c": 7.271}, "sites": [["Sr", "1a", 0, 0, 0], ["Zn", "2d", "1/3", "2/3", 0.3713], ["As", "2d", "1/3", "2/3", 0.7278]], "relaxed_in": "r²SCAN", "starting_structure": "a calculated one from the Materials Project"}, "ground_state": {"method": "r²SCAN", "program": "our DFT code", "energy_above_hull_meV_per_atom": 0, "magnetic_order": "none"}, "notes_on_the_results": {"notes": ["Aligned by the mean electrostatic potential, HSE06's valence-band top lies 0.19 eV below r²SCAN's, and its conduction-band bottom 0.24 eV above r²SCAN's, whose gap is 0.71 eV with the supercell's settings. Unless it is said below, a deep level stays put while those edges move, so its depth changes by that edge's shift.", "The level (0/−1) is shallow: no deeper state of its hole was found by a search that began in PBEsol, and a hydrogen-like model with a calculated band mass of 0.37 free-electron masses binds it by roughly 0.015 eV.", "At a charge of −1, it has 4 Zn at 2.09 to 2.32 Å and 3 Sr at 2.98 to 3.08 Å, where As had 4 Zn at 2.54 to 2.59 Å and 3 Sr at 3.14 Å.", "The remaining notes are on the crystal's structure and ground state.", "Learned potentials relaxed some other structures of this formula and put them higher, and DFT didn't calculate them, so one may still be lower.", "At its size, the gap in r²SCAN is typically 20 to 40% too narrow, by our tests, and can be under half the real one."]}, "run_times": {"this_property": ["Our DFT code, r²SCAN single point (5 atoms, 144 k-points): 5 s on 4 vCPUs (Intel Xeon 6975P-C).", "Our DFT code, HSE06 single point with band energies (5 atoms, 196 k-points, bands at 2 k-points): 94 s on 16 vCPUs (AMD EPYC 7R43).", "Our DFT code, r²SCAN single point with band energies (5 atoms, 196 k-points, bands at 4 k-points): 3 s on 4 vCPUs (Intel Xeon 6975P-C).", "Our DFT code, r²SCAN DFPT Γ-point phonons, permittivity and Born charges with their ground state (5 atoms, 375 k-points, further k-points of its own for the field's response): 43 s on 16 vCPUs (AMD EPYC).", "pydefect, finite-size charge corrections, 7 runs: 2 to 4 s each on 4 vCPUs, summing to 23 s.", "Its runs, timed or not, include those on the perfect crystal, and any on an element, but not those behind its hull of competing phases."]}}